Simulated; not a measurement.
{"formula": "KNa2O(OH)", "space_group": "I4mm", "property": "point defect", "of": {"defect": "Na on K's site"}, "method": {"name": "r²SCAN supercell at one k-point, searched from several starting structures in PBEsol, corrected for its size, and set against HSE06's band edges", "program": "VASP 6.6.1, with our DFT code for the band edges and the permittivity, and pydefect 0.10.1 for the correction"}, "notes": ["Charges from +2 to −2 were calculated, in a supercell of 54 atoms whose images lie 9.8 Å apart. There, at one mean-value k-point, away from Γ, VASP relaxed 16 defect structures with PBEsol, and then, with r²SCAN, the best at each charge that the defect held. A relaxation stops, often at its first step in the second functional, once it is predicted to gain under 4 meV more in the first or 8 meV in the second, and that gain is counted. One that runs out of steps may have up to 50 meV left. The size correction (after Kumagai and Oba) uses a static permittivity of 8.2 to 14.2 by axis.", "H₂ and O₂ are taken as no richer than at 1000 K and 1 bar, and all else is at 0 K.", "The remaining notes are on the crystal's structure and ground state.", "The gap in r²SCAN is typically 20 to 30% too narrow, by our tests."], "caution": "Some of these results are doubtful; see the notes after them.", "structure": {"cell": {"a": 3.901, "c": 10.448}, "sites": [["K", "2a", 0, 0, 0], ["Na", "4b", 0, 0.5, 0.2416], ["O", "2a", 0, 0, 0.364], ["O", "2a", 0, 0, 0.6302], ["H", "2a", 0, 0, 0.4601]], "relaxed_in": "r²SCAN", "starting_structure": "a calculated one, made by putting other elements into a structure from the Materials Project or the Crystallography Open Database and relaxing it with the learned potential PET-OMat"}, "values": {"host_band_gap_eV": 3.84, "stable_charges": [0], "transition_levels": [], "formation_energy_with_fermi_level_at_valence_band_top_eV": {"0": 0.37, "-1": 4.75}, "formation_energy_with_fermi_level_in_mid_gap_eV": 0.37, "growth_for_these_energies": {"favours_the_defect": "most", "chemical_potentials_from_elements_at_0_K_eV": {"Na": -1.48, "K": -1.49}, "in_equilibrium_with": ["the phases into which the crystal would decompose, in its place", "solid KOH from the Materials Project", "solid NaOH from the Materials Project"]}, "opposite_growth": {"chemical_potentials_from_elements_at_0_K_eV": {"Na": -0.28, "K": 0.0}, "in_equilibrium_with": ["the phases into which the crystal would decompose, in its place", "solid Na₂O from the Materials Project", "solid K₂O from the Materials Project"], "adds_to_formation_energy_eV": 0.29}}, "ground_state": {"method": "r²SCAN", "program": "our DFT code", "energy_above_hull_meV_per_atom": 41, "magnetic_order": "none"}, "notes_on_the_results": {"notes": ["Aligned by the mean electrostatic potential, HSE06's valence-band top lies 0.73 eV below r²SCAN's, and its conduction-band bottom 0.13 eV above r²SCAN's, whose gap is 2.98 eV with the supercell's settings. Unless it is said below, a deep level stays put while those edges move, so its depth changes by that edge's shift.", "At a charge of 0, it has 2 H at 2.20 Å, 4 O at 2.41 to 2.52 Å, 6 Na at 2.79 to 3.50 Å and 3 K at 3.10 to 4.06 Å, where K had 4 H at 2.79 Å, 8 O at 3.08 to 3.10 Å, 8 Na at 3.19 to 3.33 Å and 4 K at 3.90 Å (of which 1 K is now 4.89 Å away, 2 Na are now 3.79 to 3.99 Å away, 4 O are now 3.91 to 3.98 Å away and 2 H are now 3.64 Å away), and lies 1.1 Å off the site. At a charge of +1 the defect has the localised hole. 80% of its orbital is on one O, with 7% on another O nearby. The first O's 4 bonds to Na, of 2.26 Å, lengthen by between 0.02 and 0.05 Å, and its 3 bonds to K, of 2.89 to 3.05 Å, lengthen by between 0.15 and 0.26 Å.", "These energies put the crystal 41 meV per atom above its competing phases of other formulas, so it is taken as level with them, which narrows the chemical potentials' range or fixes them.", "The following capture's numbers are only for information, and aren't settled, since the energy of one of its two charges isn't. At a charge of +1 the defect can capture an electron from the conduction-band bottom, which frees 2.96 eV. The atoms then move, by 2.5 amu^½ Å in mass-weighted distance, and give 0.90 eV to phonons, so the emission peaks at 2.06 eV. Of that relaxation, 0.58 eV is the correction for the cell's size, mostly for the ions' polarisation beyond it. The motion and its forces are only those within the cell. By the forces that set off that motion, the phonons' mean energy is 81 meV, and so the Huang–Rhys factor is 11. That makes the band 0.63 eV wide at half its height in the cold, and 0.66 eV at 300 K. The two states' parabolas cross 1.2 eV up, which is the classical barrier to capture without light. Any error in HSE06's gap passes into these energies.", "A hole traps itself beside it by 0.89 eV, and in the perfect crystal by 0.74 eV, so the defect hardly binds it, and the energy and levels at a charge of +1 aren't counted.", "These numbers aren't settled, and are only for information. With the Fermi level at the valence-band top, the formation energy came out at −0.52 eV at a charge of +1. A localised carrier's energy is from an orbital of the distorted cell without it, and moves with its band edge from r²SCAN to HSE06. Counted from the valence-band top, the runs put the level (+1/0) at 0.89 eV.", "At a charge of −1, where it isn't stable, the last carriers may be the band's own, which only so small a cell holds near the defect. An electron that might trap itself beside it wasn't sought. Only the nearest neighbours are listed, so longer bonds may be left out. HSE06 often makes so wide a gap too narrow, by a few tenths of an eV or, in the widest, by over 2 eV, so levels may lie further from one edge or both than is given, and one just inside the true gap may be missed. The edges' error also passes into the formation energies of charged states, and of those with a shallow or localised carrier."], "on_the_method": {"known_error": "This sort of defect wasn't checked systematically, but donors' levels deeper than 0.1 eV were 0.4 eV from measured ones on average, and anion vacancies' 0.6 eV; formation energies were 0.5 eV off for Schottky and Frenkel pairs, nearly all in halides, and a like calculation of neutral oxygen vacancies was 0.8 eV off."}}, "run_times": {"this_property": ["Our DFT code, r²SCAN single point (6 atoms, 128 k-points): 5 s on 4 vCPUs (Intel Xeon).", "Our DFT code, HSE06 single point with band energies, 2 runs (6 atoms, 147 k-points): 2.6 min (bands at 2 k-points) and 2.7 min (bands at 1 k-point) on 16 vCPUs (Intel Xeon).", "Our DFT code, r²SCAN single point with band energies (6 atoms, 243 k-points, bands at 4 k-points): 5 s on 4 vCPUs (Intel Xeon).", "Our DFT code, r²SCAN DFPT Γ-point phonons, permittivity and Born charges with their ground state (6 atoms, 128 k-points, further k-points of its own for the field's response): 17 s on 4 vCPUs (Intel Xeon).", "pydefect, finite-size charge corrections, 23 runs: 2 to 6 s each on 4 vCPUs (AMD EPYC), summing to 75 s.", "Its runs, timed or not, include those on the perfect crystal, and any on an element, but not those behind its hull of competing phases."]}}